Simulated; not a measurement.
{"formula": "OsB2", "space_group": "Pmmn", "property": "relaxed structure and ground state", "method": {"name": "PBE+D3", "program": "dft", "in_general": "The crystal is relaxed with density functional theory in a plane-wave PAW code, using PBE+D3, with spin. That is PBE, a GGA functional, with the D3(BJ) correction for dispersion forces. DFT starts from a learned potential's guess (PET-MAD or PET-OMat) where that lies near the starting structure, and from the starting structure too where the guess goes far. A few collinear magnetic orders are tried wherever a moment survives, and the relaxation keeps the starting symmetry unless such an order lowers it. All this is at 0 K, for perfectly ordered crystals, without zero-point energy, spin–orbit coupling or a Hubbard U."}, "structure": {"origin_choice": 2, "cell": {"a": 2.861, "b": 4.662, "c": 4.069}, "sites": [["Os", "2a", 0.25, 0.25, 0.1532], ["B", "4e", 0.25, 0.0562, 0.6372]], "relaxed_in": "PBE+D3", "starting_structure": "a measured one from the Crystallography Open Database", "before_relaxation": {"space_group": "Pmmn", "origin_choice": 2, "cell": {"a": 2.872, "b": 4.684, "c": 4.076}, "sites": [["Os", "2a", 0.25, 0.25, 0.1535], ["B", "4e", 0.25, 0.058, 0.632]]}}, "values": {"volume_Å3_per_atom": 9.04, "density_g_per_cm3": 12.96, "formation_energy_eV_per_atom": -0.226, "band_gap_eV": 0.0, "magnetic_order": "none"}, "measured": ["Measured at an unlisted temperature: a = 2.872 Å, b = 4.684 Å and c = 4.076 Å (Acta Chemica Scandinavica, 1963; COD 1510804). The relaxed volume is 1.0% smaller. In the measured cell, the relaxed fractional coordinates put every atom within 0.03 Å of its measured place."], "notes_on_the_results": {"notes": ["Relaxed OsB₂: space group Pmmn, 6 atoms in the primitive cell, 9.04 Å³ per atom, 12.96 g/cm³", "Neighbours: Os has 8 B (2 at 2.17, 4 at 2.19 and 2 at 2.29 Å) and 6 Os (2 at 2.86 and 4 at 3.01 Å). B has 3 B (1 at 1.81 and 2 at 1.89 Å) and 4 Os (1 at 2.17, 2 at 2.19 and 1 at 2.29 Å).", "Formation energy: −0.226 eV per atom, from hcp Os (space group P6_3/mmc) and α-rhombohedral B (space group R-3m).", "Magnetism: no moments. No lower state came from starting with parallel spins.", "Band gap (PBE+D3): none, so it is a metal. The density of states at the Fermi level, averaged over about 0.1 eV, is 0.20 per eV per atom."]}, "run_times": {"this_calculation": ["PBE+D3 single point, 5 runs (6 atoms): from 3 s (160 k-points, spin-polarised) to 5 s (560 k-points, spin-polarised, light settings) on 4 vCPUs (AMD EPYC), summing to 22 s.", "PBE+D3 relaxation (6 atoms, 672 k-points, 7 steps): 9 s on 4 vCPUs (AMD EPYC).", "PBE+D3 relaxation (6 atoms, 1,584 k-points, 4 steps): 7 s on 16 vCPUs (AMD EPYC).", "PBE+D3 single point with band energies (6 atoms, 756 k-points, bands at 584 k-points): 6 s on 4 vCPUs (AMD EPYC).", "s-dftd3, D3 dispersion energies at several volumes (6 atoms): 1 s on 4 vCPUs (AMD EPYC).", "Together these used 4.4 vCPU-minutes."]}}